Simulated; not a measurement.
{"formula": "Ta2Fe5GaB2", "space_group": "P4/mbm", "property": "relaxed structure and formation energy", "method": {"name": "r²SCAN", "program": "dft", "known_error": "On magnetic metals in our tests, it missed measured formation enthalpies by 0.08 eV per atom and volumes by 2% on average. Its competing phases and elements may have used any of our builds. Put on one zero, their energies agreed within 0.13 meV per atom in nine of ten, but about one magnetic run in fifty ended in another state."}, "notes": ["A learned potential took the relaxation's first steps, and DFT finished it. No distortion of lower symmetry was looked for, except any that an order of spins or orbitals brings, so the crystal may be unstable against one.", "The values with spin–orbit coupling rest on a further run, with no atom moved and the spins started along c. All the others leave it out.", "The hull is built from a list of measured and predicted phases of these elements, in the same method. Most of those were relaxed by a learned potential and then loosely by DFT, which in a few left the potential's cell as it was.", "In our tests the cohesive energies of 22 transition metals missed by 0.4 eV per atom on average, and a compound carries its elements' errors in proportion.", "The states at the Fermi level are averaged over about 0.1 eV.", "A label such as Fe1 counts that element's sites, in the structure's order.", "Our list of phases has no other structure of this formula, so none was compared.", "r²SCAN puts the magnetic metals Cr, Fe and Co too low in energy beside many of their compounds, so one that has been made can seem unstable, most of all where that element is among its competing phases. In our tests, the formation energies of CoSb, Co₂P, Zr₂Co, HfCo₂, FeGe, FeSi and Cr₃Si lay about 0.1 to 0.2 eV per atom above measured ones, but those of Pt's alloys with Cr or Fe (CrPt₃, FePt, FePt₃ and Fe₃Pt) lay about as far below.", "r²SCAN can give a metal moments that are too large, or that the real one lacks, and can choose the wrong order."], "caution": "Some of these results are doubtful; see the notes after them.", "values": {"formation_energy_eV_per_atom": -0.263, "energy_above_hull_meV_per_atom": 148, "cohesive_energy_eV_per_atom": 5.71, "band_gap_eV": 0.0, "states_at_fermi_level_per_eV_per_atom": 0.45, "unenhanced_sommerfeld_coefficient_mJ_per_K2_per_mol_of_atoms": 1.06, "density_g_per_cm3": 11.01, "volume_Å3_per_atom": 11.05, "magnetic_order": "ferrimagnetic", "kind_of_order_is_decided_in_this_method": true, "net_moment_μB_per_formula_unit": 1.23, "formation_energy_with_spin_orbit_eV_per_atom": -0.265, "band_gap_with_spin_orbit_eV": 0.0, "states_at_fermi_level_with_spin_orbit_per_eV_per_atom": 0.45, "dimensions_of_bonding": 3, "is_polar": false, "nearest_neighbours_Å": {"Fe–B": 2.09, "Ta–B": 2.46, "Fe–Ga": 2.48}, "neighbours": {"Ta": "3 B (1 at 2.46 and 2 at 2.60 Å), 10 Fe (2 at 2.62, 4 at 2.69 and 4 at 2.71 Å), 2 Ta at 3.00 Å and 2 Ga at 3.16 Å", "Fe1": "4 B at 2.09 Å, 4 Fe at 2.47 Å and 4 Ta at 2.62 Å", "Fe2": "2 B at 2.09 Å (92° apart), 4 Fe (1 at 2.47, 1 at 2.60 and 2 at 2.79 Å), 2 Ga at 2.48 Å and 4 Ta (2 at 2.69 and 2 at 2.71 Å)", "Ga": "8 Fe at 2.48 Å, 2 Ga at 3.00 Å and 4 Ta at 3.16 Å", "B": "6 Fe at 2.09 Å and 3 Ta (1 at 2.46 and 2 at 2.60 Å)"}, "lowest_mixture_of_other_formulas": [{"formula": "Ta2FeB2", "space_group": "P4/mbm", "share_of_atoms": 0.5, "formation_energy_eV_per_atom": -0.717}, {"formula": "Fe5Ga", "space_group": "C2/m", "share_of_atoms": 0.3, "formation_energy_eV_per_atom": -0.09, "structure_is_by_analogy": true}, {"formula": "Fe3Ga", "space_group": "Pm-3m", "share_of_atoms": 0.2, "formation_energy_eV_per_atom": -0.126, "structure_is_from": "the Materials Project"}], "energy_above_that_mixture_meV_per_atom": 148}, "structure": {"cell": {"a": 8.578, "c": 3.002}, "sites": [["Ta", "4g", 0.1773, 0.6773, 0], ["Fe", "2c", 0, 0.5, 0.5], ["Fe", "8j", 0.0656, 0.2201, 0.5], ["Ga", "2a", 0, 0, 0], ["B", "4g", 0.3798, 0.8798, 0]], "relaxed_in": "r²SCAN", "before_relaxation": {"source": "a calculated one from the Alexandria database", "space_group": "P4/mbm", "cell": {"a": 8.66, "c": 2.933}, "sites": [["Ta", "4g", 0.1766, 0.6766, 0], ["Fe", "2c", 0, 0.5, 0.5], ["Fe", "8j", 0.0684, 0.2192, 0.5], ["Ga", "2a", 0, 0, 0], ["B", "4g", 0.3787, 0.8787, 0]]}}, "notes_on_the_results": {"notes": ["The formation energy is relative to bcc Ta, ferromagnetic bcc Fe, α-Ga and α-rhombohedral B.", "In its magnetic order, a distortion strains the crystal by up to 0.7% and shifts atoms by up to 0.03 Å, which is averaged out in the structure that is given."]}, "run_times": {"relaxation_and_ground_state": ["The learned potential PET-OMat, first guess at the structure, which DFT may not use (20 atoms): 11 s on 4 vCPUs (AMD EPYC).", "r²SCAN single point, 8 runs (20 atoms): from 11 s (144 k-points, light settings) to 48 s (144 k-points, spin-polarised, light settings) on 4 vCPUs (AMD EPYC), summing to 3.7 min.", "r²SCAN single point, 21 runs (spin-polarised): from 11 s (20 atoms, 126 k-points, light settings) to 46 s (20 atoms, 400 k-points) on 16 vCPUs (AMD EPYC), summing to 9.3 min.", "r²SCAN relaxation, 8 runs (spin-polarised): from 32 s (20 atoms, 162 k-points, 6 steps) to 68 s (40 atoms, 72 k-points, 7 steps) on 16 vCPUs (AMD EPYC), summing to 6.1 min.", "r²SCAN single point (20 atoms, 126 k-points, spin-polarised, light settings): 1.9 min on 4 vCPUs (AMD EPYC).", "r²SCAN single point, 2 runs (40 atoms, 72 k-points, spin-polarised, light settings): 74 s to 16 min each on 16 vCPUs (AMD EPYC).", "r²SCAN single point with band energies (20 atoms, 400 k-points, bands at 195 k-points, spin-polarised): 77 s on 16 vCPUs (AMD EPYC).", "r²SCAN single point with density of states (20 atoms, 108 k-points, 864-point k-mesh for the density of states, spin-polarised): 39 s on 16 vCPUs (AMD EPYC).", "r²SCAN+SOC single point with density of states (20 atoms, 108 k-points, 864-point k-mesh for the density of states): 2.0 min on 16 vCPUs (AMD EPYC).", "Together these used 10 vCPU-hours."]}}